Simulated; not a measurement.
{"material": "ScCo on AlGaN₂(0001)", "family": "contacts to nitride semiconductors", "design": {"semiconductor": "AlGaN2", "face": "(0001)", "contact": "ScCo"}, "name": "ScCo on AlGaN₂(0001)", "semiconductor": "AlGaN2", "semiconductor_face": "(0001)", "contact": "ScCo", "contact_structure": "relaxed from COD 1523971", "contact_space_group": "Pm-3m", "spin": "none, so any magnetic order is left out", "terminating_element": null, "segregated_element": null, "method": "Periodic cells of alternating semiconductor and contact, each with two interfaces and its own orientation of the contact, which takes the strain. The learned potential PET-MAD chose each cell's endings and arrangement. Our DFT code then relaxed all but the semiconductor's middle in r²SCAN (PAW, 480 eV). A barrier joins r²SCAN's Fermi level to the bulk's HSE06 band edges through the electrostatic potential in that middle, with spin–orbit coupling in the valence edge. It is the named face's, and the interface energy is the mean of that face's and the opposite one's. The interface energy is against the bulk semiconductor and the strained contact, whose strain energy is the learned potential's, at the chemical potentials given, which are in the middle of any range that is left free, and against the pure element for any added atoms. That with no reservoir has each cell at the potentials that favour it least, of those that the two crystals allow with the difference between the two mixed elements held as given. A relaxation has settled once its forces are under 0.12 eV/Å and the next step promises under 0.03 eV, or once they are under 0.35 eV/Å and two steps have gained under 0.03 eV.", "check_against_measurements": {"summary": "This method failed its comparison with measurements on such contacts. Against published electron barriers of 13 contacts on GaN and AlN, it was 1.16 eV off (root mean square), though studies of n-type and p-type layers differ by more than that among themselves. Within one study, the difference between two contacts was 1.00 eV off, which is worse than the 0.42 eV of predicting none. AlGaN₂, BN, most compounds and interface energies are unchecked. That comparison came before the search was made to favour stoichiometric faces, and a rerun of most of its cases was still worse than predicting none. The calculated gaps of GaN and AlN are 3.15 and 5.61 eV, against a measured 3.43 (Liu et al., MRS Proceedings) and 6.02 (Physical Review B 82, 075208, 2010). So these values are this method's, and aren't known to be a real contact's.", "properties": {}}, "notes": ["across this face the ordered alloy is a stack of pure planes, and each face is tried with only three of its four endings, so which parent compound's layer the contact meets, and a surplus of up to a plane, needn't be a preference", "on this polar face the barrier is rough, as the potential's slope in the semiconductor's middle is followed in a straight line to the face", "every interface is clean and at 0 K; the search lets the outer 3 to 4 Å of each crystal mix, which for a reactive metal can take up most or all of the contact, as that may be only 11 Å thick", "the search is short and can miss the lowest arrangement, and the barriers have no image lowering or band bending", "the k-mesh is shifted to leave out the zone's centre, so states at a band's very edge aren't sampled; a negative barrier means that the Fermi level lies in the band, and its size is rough", "VASP supplied the band edges' small steps from the k-mesh to the true extrema, and the spin–orbit shift", "the two mixed elements' chemical potentials differ as the energies of formation of AlN and GaN do, or as nearly as the contact allows", "in choosing the cells, any more or less N than a stoichiometric face has was priced at whichever end of the semiconductor's range of chemical potentials favours it least", "AlGaN₂ is an ordered crystal, which stands for the alloy with equal parts", "the search could add or remove outer atoms, so the element that meets the contact needn't be the one that usually ends this face"], "caution": "Some of these results are doubtful; see the notes after them.", "electron_barrier_eV": 0.47, "hole_barrier_eV": 3.72, "hse06_band_gap_eV": 4.18, "interface_energy_J_per_m2": 0.6, "interface_energy_with_no_reservoir_J_per_m2": 1.11, "values_are": "means over the cells", "cells_without_a_result": 0, "barrier_standard_error_eV": 0.27, "barrier_standard_error_is": "from the 0.27 eV by which such a contact's cells usually scatter", "chemical_potentials_against_the_elements_eV": {"Al": -2.6, "Ga": -0.65, "N": -0.65, "Sc": -0.32, "Co": -0.32}, "cells": [{"contact_face": "(111)", "contact_strains_percent": [-6.2, -6.2], "area_angstrom2": 60.0, "formula": "Al28Co24Ga32N63Sc30", "electron_barrier_eV": 0.47, "hole_barrier_eV": 3.72, "interface_energy_J_per_m2": 0.6, "rough_electron_barrier_at_the_opposite_face_eV": 1.66, "k_mesh": [4, 4, 1], "largest_force_eV_per_angstrom": 0.055, "relaxation_settled": true, "thickest_mixed_layer_angstrom": 2.3, "contact_atoms": 54, "contact_atoms_over_3.6_angstrom_from_the_semiconductors": 30, "structure_from_the_learned_potential": {"lattice_angstrom": [[-1.573, 8.172, 0.0], [-6.291, -5.448, 0.0], [-0.345, 0.854, 36.416]], "species": ["Co", "Co", "Co", "Co", "Sc", "Sc", "Sc", "Sc", "Co", "Co", "Co", "Co", "N", "Sc", "Sc", "Sc", "Sc", "Sc", "N", "N", "N", "N", "N", "N", "N", "Ga", "Ga", "Ga", "Ga", "Ga", "Ga", "Ga", "N", "N", "N", "N", "N", "N", "N", "Al", "Al", "Al", "Al", "Al", "Al", "Al", "N", "N", "N", "N", "N", "N", "N", "Ga", "Ga", "Ga", "Ga", "Ga", "Ga", "Ga", "N", "N", "N", "N", "N", "N", "N", "Al", "Al", "Al", "Al", "Al", "Al", "Al", "N", "N", "N", "N", "N", "N", "N", "Ga", "Ga", "Ga", "Ga", "Ga", "Ga", "Ga", "N", "N", "N", "N", "N", "N", "N", "Al", "Al", "Al", "Al", "Al", "Al", "Al", "N", "N", "N", "N", "N", "N", "N", "Ga", "Ga", "Ga", "Ga", "Ga", "Ga", "Ga", "Al", "Al", "Al", "N", "N", "N", "N", "N", "N", "N", "Al", "Al", "Al", "Al", "Ga", "N", "N", "N", "N", "Sc", "Sc", "Ga", "Ga", "Sc", "N", "Sc", "N", "Sc", "Ga", "Co", "Co", "Co", "Co", "Sc", "Sc", "Sc", "Sc", "Co", "Co", "Co", "Co", "Sc", "Sc", "Sc", "Sc", "Co", "Co", "Co", "Co", "Sc", "Sc", "Sc", "Sc", "Co", "Co", "Co", "Co", "Sc", "Sc", "Sc", "Sc"], "cartesian_positions_angstrom": [[-3.769, 5.262, -15.942], [-6.126, -1.502, -15.82], [-6.938, 2.599, -15.799], [-2.998, 1.165, -15.78], [-2.144, 3.456, -14.854], [-5.449, 0.811, -14.804], [-1.415, -0.733, -14.794], [-4.516, -3.277, -14.702], [-4.372, 2.907, -14.13], [-3.96, -0.93, -14.12], [-0.641, 1.562, -14.101], [-1.419, 5.671, -14.04], [-5.102, 4.143, -12.958], [-2.974, 0.851, -12.766], [-6.862, 2.894, -12.566], [-6.318, -1.164, -12.456], [-3.302, -2.156, -12.081], [-3.306, 3.626, -11.854], [-3.112, -0.032, -10.662], [-1.644, 2.781, -10.633], [-7.783, 2.735, -10.602], [-3.252, 5.396, -10.587], [-6.299, -0.037, -10.56], [-4.735, -2.65, -10.55], [-4.657, 2.698, -10.449], [-6.331, -3.598, -9.968], [-1.5, -0.897, -9.954], [-6.256, 1.772, -9.869], [-4.712, -0.852, -9.817], [-1.584, 4.583, -9.815], [-3.115, 1.735, -9.783], [-4.831, 4.507, -9.712], [-1.562, -0.915, -7.968], [-6.301, -3.618, -7.966], [-6.284, 1.808, -7.91], [-4.709, -0.893, -7.886], [-1.584, 4.547, -7.892], [-3.128, 1.792, -7.869], [-4.737, 4.54, -7.828], [0.002, 0.009, -7.357], [-1.561, 2.721, -7.312], [-4.751, -2.716, -7.302], [-6.291, 0.009, -7.3], [-3.148, 5.464, -7.305], [-4.719, 2.703, -7.293], [-3.121, -0.021, -7.3], [-4.731, -2.722, -5.429], [-6.293, 0.001, -5.428], [-3.139, -0.008, -5.427], [-4.717, 2.719, -5.422], [-0.002, 0.005, -5.462], [-1.572, 2.726, -5.435], [-3.146, 5.455, -5.431], [-6.296, -3.636, -4.753], [-1.574, 4.54, -4.752], [-4.719, -0.906, -4.75], [-6.298, 1.82, -4.756], [-1.564, -0.905, -4.751], [-3.142, 1.813, -4.752], [-4.722, 4.543, -4.757], [-6.291, -3.632, -2.798], [-1.573, 4.54, -2.798], [-4.718, -0.908, -2.798], [-6.291, 1.816, -2.798], [-1.573, -0.908, -2.798], [-3.145, 1.816, -2.798], [-4.718, 4.54, -2.798], [-4.718, -2.724, -2.226], [-6.291, 0.0, -2.226], [-3.145, 0.0, -2.226], [-4.718, 2.724, -2.226], [0.0, 0.0, -2.226], [-1.573, 2.724, -2.226], [-3.145, 5.448, -2.226], [-4.718, -2.724, -0.334], [-6.291, 0.0, -0.334], [-3.145, 0.0, -0.334], [-4.718, 2.724, -0.334], [0.0, 0.0, -0.334], [-1.573, 2.724, -0.334], [-3.145, 5.448, -0.334], [-6.291, -3.632, 0.334], [-1.573, 4.54, 0.334], [-4.718, -0.908, 0.334], [-6.291, 1.816, 0.334], [-1.573, -0.908, 0.334], [-3.145, 1.816, 0.334], [-4.718, 4.54, 0.334], [-6.291, -3.632, 2.3], [-1.573, 4.54, 2.3], [-4.718, -0.908, 2.3], [-6.291, 1.816, 2.3], [-1.573, -0.908, 2.3], [-3.145, 1.816, 2.3], [-4.718, 4.54, 2.3], [-4.718, -2.724, 2.872], [-6.291, 0.0, 2.872], [-3.145, 0.0, 2.872], [-4.718, 2.724, 2.872], [0.0, 0.0, 2.872], [-1.573, 2.724, 2.872], [-3.145, 5.448, 2.872], [-4.729, -2.723, 4.883], [-6.321, 0.009, 4.791], [-3.126, 0.015, 4.772], [-4.717, 2.703, 4.766], [0.004, -0.006, 4.759], [-1.593, 2.743, 4.785], [-3.116, 5.438, 4.77], [-6.37, -3.669, 5.392], [-1.573, 4.531, 5.506], [-4.719, -0.832, 5.358], [-6.296, 1.829, 5.432], [-1.556, -0.922, 5.404], [-3.145, 1.826, 5.445], [-4.659, 4.509, 5.349], [-4.718, 2.754, 7.962], [-4.734, -2.722, 7.345], [-3.127, 0.005, 7.912], [-6.258, 1.833, 7.401], [-4.71, 4.549, 7.346], [-3.161, 1.83, 7.428], [-6.313, -3.646, 7.409], [-1.52, -0.909, 7.338], [-4.716, -0.89, 7.375], [-1.594, 4.512, 7.546], [-7.81, 2.716, 8.009], [-3.198, 5.492, 8.003], [-6.277, 0.026, 7.997], [-1.583, 2.644, 8.136], [-1.928, -0.462, 9.999], [-7.854, 2.67, 9.893], [-3.416, 5.623, 9.901], [-6.204, 0.046, 9.832], [-1.612, 2.545, 10.034], [-1.684, 4.54, 10.423], [-4.592, -0.834, 10.756], [-4.737, 3.989, 10.395], [-6.44, 1.672, 10.902], [-6.311, -3.826, 11.117], [-2.868, -0.142, 11.808], [-3.103, 2.006, 11.63], [-4.339, -2.955, 11.411], [-3.933, 5.958, 12.094], [-6.599, -0.674, 12.762], [-1.589, 0.276, 13.156], [-5.022, -2.336, 13.163], [-2.569, 4.215, 13.158], [-5.668, 1.475, 13.139], [-5.146, 3.77, 13.609], [-4.0, -0.18, 13.842], [-1.711, 6.701, 13.992], [-0.989, 2.465, 14.064], [-2.552, -2.088, 14.861], [-3.395, 2.097, 14.835], [-5.715, -4.741, 14.988], [-6.444, -0.667, 15.089], [-1.799, 0.221, 15.898], [-4.853, -2.493, 15.865], [-2.637, 4.32, 15.834], [-5.648, 1.624, 15.893], [-0.98, 2.518, 16.822], [-4.137, -0.215, 16.835], [-1.752, 6.584, 16.807], [-4.93, 3.865, 16.827], [-2.549, -2.044, 17.776], [-5.709, -4.743, 17.77], [-3.316, 2.066, 17.789], [-6.504, -0.694, 17.778], [-1.772, 0.231, 18.711], [-4.906, -2.486, 18.711], [-2.558, 4.318, 18.697], [-5.704, 1.605, 18.68], [-4.915, 3.85, 19.66], [-1.752, 6.594, 19.647], [-4.147, -0.203, 19.63], [-0.961, 2.49, 19.703]]}, "structure_relaxed_in_r2scan": {"lattice_angstrom": [[-1.573, 8.172, 0.0], [-6.291, -5.448, 0.0], [-0.287, 0.772, 36.374]], "species": ["Co", "Co", "Co", "Co", "Sc", "Sc", "Sc", "Sc", "Co", "Co", "Co", "Co", "N", "Sc", "Sc", "Sc", "Sc", "Sc", "N", "N", "N", "N", "N", "N", "N", "Ga", "Ga", "Ga", "Ga", "Ga", "Ga", "Ga", "N", "N", "N", "N", "N", "N", "N", "Al", "Al", "Al", "Al", "Al", "Al", "Al", "N", "N", "N", "N", "N", "N", "N", "Ga", "Ga", "Ga", "Ga", "Ga", "Ga", "Ga", "N", "N", "N", "N", "N", "N", "N", "Al", "Al", "Al", "Al", "Al", "Al", "Al", "N", "N", "N", "N", "N", "N", "N", "Ga", "Ga", "Ga", "Ga", "Ga", "Ga", "Ga", "N", "N", "N", "N", "N", "N", "N", "Al", "Al", "Al", "Al", "Al", "Al", "Al", "N", "N", "N", "N", "N", "N", "N", "Ga", "Ga", "Ga", "Ga", "Ga", "Ga", "Ga", "Al", "Al", "Al", "N", "N", "N", "N", "N", "N", "N", "Al", "Al", "Al", "Al", "Ga", "N", "N", "N", "N", "Sc", "Sc", "Ga", "Ga", "Sc", "N", "Sc", "N", "Sc", "Ga", "Co", "Co", "Co", "Co", "Sc", "Sc", "Sc", "Sc", "Co", "Co", "Co", "Co", "Sc", "Sc", "Sc", "Sc", "Co", "Co", "Co", "Co", "Sc", "Sc", "Sc", "Sc", "Co", "Co", "Co", "Co", "Sc", "Sc", "Sc", "Sc"], "cartesian_positions_angstrom": [[-3.815, 5.306, -15.947], [-6.181, -1.48, -15.81], [-6.959, 2.617, -15.815], [-3.028, 1.199, -15.796], [-2.2, 3.506, -14.855], [-5.483, 0.818, -14.802], [-1.453, -0.686, -14.837], [-4.546, -3.262, -14.673], [-4.386, 2.868, -14.118], [-3.978, -0.918, -14.132], [-0.679, 1.622, -14.096], [-1.476, 5.732, -13.991], [-5.112, 4.135, -12.936], [-2.968, 0.864, -12.788], [-6.922, 2.882, -12.606], [-6.357, -1.188, -12.506], [-3.317, -2.149, -12.087], [-3.317, 3.647, -11.883], [-3.115, -0.027, -10.641], [-1.645, 2.782, -10.592], [-7.78, 2.738, -10.587], [-3.26, 5.398, -10.553], [-6.305, -0.053, -10.546], [-4.722, -2.654, -10.502], [-4.648, 2.703, -10.405], [-6.326, -3.594, -9.98], [-1.504, -0.895, -9.971], [-6.249, 1.765, -9.897], [-4.716, -0.851, -9.825], [-1.588, 4.581, -9.819], [-3.11, 1.737, -9.787], [-4.826, 4.504, -9.711], [-1.562, -0.914, -7.948], [-6.298, -3.621, -7.941], [-6.286, 1.806, -7.9], [-4.708, -0.892, -7.863], [-1.584, 4.545, -7.87], [-3.124, 1.79, -7.847], [-4.733, 4.539, -7.805], [0.005, 0.007, -7.368], [-1.56, 2.719, -7.32], [-4.748, -2.716, -7.312], [-6.291, 0.009, -7.311], [-3.146, 5.464, -7.312], [-4.718, 2.699, -7.31], [-3.12, -0.022, -7.306], [-4.728, -2.723, -5.416], [-6.291, -0.0, -5.415], [-3.136, -0.01, -5.412], [-4.715, 2.717, -5.414], [0.001, 0.002, -5.448], [-1.57, 2.725, -5.421], [-3.144, 5.453, -5.416], [-6.294, -3.637, -4.764], [-1.573, 4.539, -4.763], [-4.717, -0.908, -4.762], [-6.295, 1.818, -4.768], [-1.561, -0.907, -4.761], [-3.141, 1.811, -4.765], [-4.72, 4.54, -4.77], [-6.291, -3.632, -2.798], [-1.573, 4.54, -2.798], [-4.718, -0.908, -2.798], [-6.291, 1.816, -2.798], [-1.573, -0.908, -2.798], [-3.145, 1.816, -2.798], [-4.718, 4.54, -2.798], [-4.718, -2.724, -2.226], [-6.291, 0.0, -2.226], [-3.145, 0.0, -2.226], [-4.718, 2.724, -2.226], [0.0, 0.0, -2.226], [-1.573, 2.724, -2.226], [-3.145, 5.448, -2.226], [-4.718, -2.724, -0.334], [-6.291, 0.0, -0.334], [-3.145, 0.0, -0.334], [-4.718, 2.724, -0.334], [0.0, 0.0, -0.334], [-1.573, 2.724, -0.334], [-3.145, 5.448, -0.334], [-6.291, -3.632, 0.334], [-1.573, 4.54, 0.334], [-4.718, -0.908, 0.334], [-6.291, 1.816, 0.334], [-1.573, -0.908, 0.334], [-3.145, 1.816, 0.334], [-4.718, 4.54, 0.334], [-6.291, -3.632, 2.3], [-1.573, 4.54, 2.3], [-4.718, -0.908, 2.3], [-6.291, 1.816, 2.3], [-1.573, -0.908, 2.3], [-3.145, 1.816, 2.3], [-4.718, 4.54, 2.3], [-4.718, -2.724, 2.872], [-6.291, 0.0, 2.872], [-3.145, 0.0, 2.872], [-4.718, 2.724, 2.872], [0.0, 0.0, 2.872], [-1.573, 2.724, 2.872], [-3.145, 5.448, 2.872], [-4.731, -2.72, 4.795], [-6.313, 0.004, 4.785], [-3.14, 0.013, 4.77], [-4.717, 2.716, 4.759], [0.009, 0.006, 4.756], [-1.585, 2.735, 4.78], [-3.122, 5.441, 4.758], [-6.333, -3.645, 5.419], [-1.579, 4.53, 5.508], [-4.723, -0.874, 5.391], [-6.29, 1.826, 5.443], [-1.556, -0.914, 5.407], [-3.149, 1.83, 5.457], [-4.692, 4.533, 5.366], [-4.73, 2.774, 7.995], [-4.729, -2.727, 7.618], [-3.123, 0.006, 7.93], [-6.264, 1.834, 7.397], [-4.715, 4.563, 7.326], [-3.173, 1.834, 7.429], [-6.309, -3.637, 7.414], [-1.533, -0.9, 7.329], [-4.722, -0.902, 7.388], [-1.597, 4.52, 7.508], [-7.822, 2.712, 8.022], [-3.19, 5.495, 8.016], [-6.292, 0.029, 8.025], [-1.597, 2.662, 8.153], [-1.917, -0.486, 10.043], [-7.875, 2.67, 9.881], [-3.4, 5.608, 9.883], [-6.239, 0.051, 9.851], [-1.619, 2.555, 10.023], [-1.707, 4.529, 10.51], [-4.609, -0.775, 10.818], [-4.75, 3.985, 10.408], [-6.539, 1.651, 10.988], [-6.318, -3.805, 11.105], [-2.816, -0.155, 11.812], [-3.097, 1.995, 11.748], [-4.363, -2.895, 11.324], [-3.981, 5.938, 12.129], [-6.547, -0.739, 12.795], [-1.551, 0.26, 13.171], [-4.959, -2.409, 13.141], [-2.55, 4.192, 13.19], [-5.632, 1.45, 13.121], [-5.06, 3.728, 13.761], [-3.981, -0.243, 13.866], [-1.695, 6.62, 13.978], [-0.958, 2.432, 14.06], [-2.526, -2.135, 14.908], [-3.343, 2.012, 14.888], [-5.694, -4.804, 15.002], [-6.435, -0.722, 15.106], [-1.76, 0.167, 15.892], [-4.845, -2.548, 15.879], [-2.6, 4.264, 15.858], [-5.64, 1.56, 15.887], [-0.957, 2.47, 16.83], [-4.114, -0.27, 16.817], [-1.732, 6.528, 16.807], [-4.905, 3.806, 16.807], [-2.536, -2.088, 17.763], [-5.679, -4.802, 17.758], [-3.306, 2.002, 17.773], [-6.474, -0.729, 17.778], [-1.744, 0.181, 18.687], [-4.893, -2.535, 18.705], [-2.528, 4.264, 18.676], [-5.681, 1.559, 18.688], [-4.89, 3.812, 19.638], [-1.735, 6.542, 19.624], [-4.13, -0.258, 19.618], [-0.936, 2.442, 19.675]]}}], "notes_on_the_results": {"notes": ["in its cell the two crystals have mixed, so the interface isn't abrupt: the barrier there is that of the mixed layer found, and not of the contact's own crystal and face, and the interface energy includes the heat of that reaction, as far as this thin cell and short search let it go", "the search could add or remove atoms at the chemical potentials given, as if from a reservoir, and the interface energy includes what that gained; had the two crystals been their only source, with pure elements left over or the alloy's proportions shifted, the same cells would give 1.11 J/m², or less if those elements reacted in turn"]}, "run_times": ["structure search with the learned potential PET-MAD, 2 runs (169 to 177 atoms): 922 to 1,114 s each on 16 vCPUs (AMD EPYC).", "r²SCAN relaxation in our DFT code (177 atoms): 248 s on 16 vCPUs (AMD EPYC).", "r²SCAN single point in our DFT code (177 atoms): 2,328 s on 16 vCPUs (Intel Xeon)."]}